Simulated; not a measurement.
{"formula": "BaWO4", "space_group": "P2_1/m", "property": "Bader charges", "method": {"name": "r²SCAN, with Bader's analysis of the density", "program": "our DFT code", "known_error": "In our tests on over 100 crystals, our DFT code's and VASP's mean charges of an element differed by 0.01 e in the median, and by about 0.3 e at most, in perchlorates, where our DFT code's match a calculation with all the electrons."}, "notes": ["Sites are numbered by element in the order of the structure's list, and are given only where an element's atoms differ by 0.05 e or more.", "A Bader charge is not an oxidation state: in a salt it's usually smaller, and in an alloy it also counts how the atoms share the space.", "Our own script averages the atoms' charges, and gives any maximum of the density on a bond between two like atoms of a non-metal or metalloid to those atoms.", "The values leave out spin–orbit coupling.", "The remaining notes are on the crystal's structure and ground state.", "The gap in r²SCAN is typically 20 to 30% too narrow, by our tests."], "structure": {"cell": {"a": 4.336, "b": 5.689, "c": 7.541, "beta": 105.26}, "sites": [["Ba", "2e", 0.3186, 0.25, 0.6908], ["W", "2e", 0.1696, 0.25, 0.1836], ["O", "2a", 0, 0, 0], ["O", "2e", 0.5718, 0.25, 0.167], ["O", "4f", 0.1888, 0.0237, 0.3563]], "relaxed_in": "r²SCAN", "starting_structure": "a calculated one from the Materials Project"}, "values": {"mean_charges_e": {"Ba": 1.67, "W": 3.05, "O": -1.18}, "charges_of_unlike_sites_e": {"O1": -1.25, "O2": -1.12, "O3": -1.17}, "mean_basin_volumes_Å3": {"Ba": 23.1, "W": 9.3, "O": 14.3}}, "ground_state": {"method": "r²SCAN", "program": "our DFT code", "energy_above_hull_meV_per_atom": 85, "magnetic_order": "none"}, "notes_on_the_results": {"notes": ["The remaining notes are on the crystal's structure and ground state.", "The crystal lies 85 meV per atom above another structure of this formula, one from the Materials Project in space group I4_1/a."]}, "run_times": {"this_property": ["Our DFT code, r²SCAN single point with Bader charges (12 atoms, 216 k-points): 27 s on 4 vCPUs (AMD EPYC)."]}}